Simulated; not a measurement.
{"material": "amorphous BeHfO₃ on 4H-SiC", "family": "amorphous insulators on GaN and silicon carbide", "design": {"channel": "4H-SiC", "host": "Hf", "guest": "Be", "share": 0.5, "nitrogen": 0}, "what": "one cell of amorphous BeHfO₃", "formula": "Be23Hf23O69", "method": "Quenched from the melt with the learned potential PET-MAD, which also gave the vibrations, and relaxed with its cell in r²SCAN (our DFT code). The gap with vibrations is from one snapshot, so its difference from the gap at rest is noisy. A gap is at Γ. It passes over one filled level for every 20 anions, and up to as many empty ones that are spread over fewer than ten atoms. The optical permittivity is from r²SCAN in VASP.", "check_against_measurements": {"summary": "Barriers for holes were compared with 18 photoemission values from three groups, mostly of simple oxides on GaN. A change of insulator within one group's values was 0.63 eV off, against 1.03 eV for predicting no change, but among the metal oxides alone it was hardly better than predicting no change. Barriers for electrons failed the same check (1.6 eV off, no better than no change), and oxynitrides, the interface's own dipole and the other properties are unchecked.", "properties": {"barrier for holes": {"bar": "missed, with an error in a change of 0.63 eV, where 0.5 was allowed and predicting no change gives 1.03", "least_change_taken_as_resolved": "0.65 eV"}}, "failed": {"barrier for electrons": "an error in a change of 1.63 eV, against a bar of 0.50 and 1.60 for predicting no change"}}, "known_limit": "Against 12 measured cases on GaN and SiC, ten of this method's conduction edges were within about 0.8 eV, as often high as low. MgO's was about 3 eV too low, and that of an oxide of Al and Ti 1.5 eV too high. So a change in the barrier for electrons between insulators was no better than predicting none.", "caveats": ["By our own rule, a cell is partly crystallised if its cations' strongest Bragg peak is over half a perfect crystal's. Glassy ones have 0.15 to 0.4 of it, and some lie between.", "The hybrid's gaps of these glasses can miss those of real films by about 2 eV either way. Silica's is 9.9 eV against a measured 8.9 (Afanas'ev and Stesmans, 2000), and MgO's barriers on GaN are 2.3 eV for holes and 0.1 for electrons, against a measured 1.2 and 2.8 (Supardan and colleagues, 2019)."], "quench_ps": 14.7, "partly_crystallised": false, "density_g_cm3": 6.973, "optical_permittivity_zz": 3.564, "gap_ev": {"r2scan": 5.039, "hse06": 6.175, "dielectric_dependent_pbe0": 7.241, "dielectric_dependent_pbe0_with_vibrations": 6.808}, "cations": {"Be": {"anions_around": 3.522, "median_bond_angstrom": 1.607}, "Hf": {"anions_around": 6.565, "median_bond_angstrom": 2.105}}, "largest_force_left_ev_angstrom": 0.045, "structure_from_learned_potential": {"lattice_angstrom": [[10.888, 0.0, 0.0], [0.0, 10.888, 0.0], [0.0, 0.0, 10.888]], "sites_fractional": [["O", 0.6524, 0.3172, 0.7194], ["Hf", 0.9175, 0.7924, 0.3648], ["Hf", 0.2099, 0.0074, 0.5547], ["O", 0.4006, 0.3113, 0.3521], ["O", 0.9441, 0.7087, 0.1884], ["O", 0.9344, 0.5352, 0.6285], ["O", 0.1226, 0.6355, 0.0522], ["Be", 0.9858, 0.2798, 0.3976], ["O", 0.4563, 0.4633, 0.1535], ["O", 0.4992, 0.309, 0.9383], ["O", 0.7903, 0.4888, 0.8203], ["O", 0.9135, 0.0583, 0.0707], ["O", 0.7075, 0.4793, 0.0642], ["O", 0.807, 0.3294, 0.5143], ["O", 0.5679, 0.8731, 0.251], ["Hf", 0.4349, 0.1893, 0.4946], ["Hf", 0.4345, 0.6765, 0.854], ["O", 0.8095, 0.7497, 0.7638], ["O", 0.9943, 0.0341, 0.8371], ["Hf", 0.7905, 0.3276, 0.181], ["Be", 0.551, 0.3617, 0.6316], ["Be", 0.5968, 0.748, 0.3309], ["Hf", 0.356, 0.3724, 0.0225], ["Hf", 0.6065, 0.8928, 0.0481], ["Be", 0.6846, 0.2783, 0.4475], ["O", 0.6225, 0.1567, 0.508], ["Be", 0.9096, 0.9799, 0.9475], ["Be", 0.778, 0.2752, 0.6609], ["Be", 0.0766, 0.5169, 0.5732], ["O", 0.7465, 0.7197, 0.3435], ["O", 0.3393, 0.22, 0.1273], ["O", 0.1591, 0.1178, 0.2243], ["O", 0.6779, 0.0423, 0.1362], ["O", 0.1598, 0.6368, 0.577], ["O", 0.1925, 0.6937, 0.2726], ["Be", 0.2021, 0.8356, 0.3319], ["O", 0.2332, 0.0742, 0.9175], ["O", 0.8412, 0.9616, 0.3162], ["O", 0.2583, 0.8492, 0.4695], ["Hf", 0.2766, 0.4324, 0.733], ["O", 0.3197, 0.527, 0.9195], ["Be", 0.9969, 0.8443, 0.6314], ["O", 0.7511, 0.9986, 0.9212], ["O", 0.251, 0.3086, 0.8681], ["Be", 0.9322, 0.7527, 0.8518], ["O", 0.3821, 0.581, 0.6908], ["O", 0.0455, 0.7776, 0.7505], ["O", 0.2435, 0.1779, 0.4645], ["Hf", 0.6239, 0.8059, 0.6038], ["Be", 0.4951, 0.5981, 0.1356], ["Be", 0.1484, 0.2566, 0.5613], ["Be", 0.6748, 0.048, 0.5922], ["O", 0.1329, 0.5522, 0.7967], ["O", 0.7225, 0.4648, 0.3089], ["O", 0.0865, 0.3779, 0.3539], ["Hf", 0.2636, 0.7535, 0.1075], ["O", 0.9227, 0.2219, 0.2779], ["Be", 0.8967, 0.446, 0.7424], ["Hf", 0.7261, 0.648, 0.9009], ["O", 0.4343, 0.6982, 0.0585], ["O", 0.3743, 0.5558, 0.4212], ["Hf", 0.3443, 0.6884, 0.5361], ["Hf", 0.0752, 0.5383, 0.2346], ["O", 0.1544, 0.397, 0.5983], ["O", 0.5859, 0.7854, 0.8818], ["Hf", 0.293, 0.0461, 0.0931], ["Be", 0.8492, 0.6759, 0.643], ["O", 0.314, 0.8943, 0.2383], ["O", 0.1662, 0.1674, 0.6899], ["O", 0.5663, 0.6293, 0.2516], ["O", 0.0196, 0.2044, 0.512], ["O", 0.033, 0.9732, 0.5962], ["Hf", 0.2321, 0.28, 0.2802], ["O", 0.4397, 0.9594, 0.0335], ["Be", 0.1162, 0.6604, 0.7106], ["O", 0.7863, 0.1086, 0.6784], ["Hf", 0.6623, 0.3723, 0.9034], ["O", 0.7106, 0.7366, 0.0729], ["O", 0.9726, 0.8469, 0.9584], ["Hf", 0.7998, 0.5119, 0.4765], ["O", 0.4128, 0.32, 0.6363], ["O", 0.6175, 0.969, 0.7059], ["O", 0.906, 0.6439, 0.9504], ["Hf", 0.6584, 0.0401, 0.3261], ["O", 0.756, 0.2453, 0.018], ["Hf", 0.7784, 0.6081, 0.1881], ["O", 0.4681, 0.0573, 0.348], ["O", 0.9475, 0.583, 0.3866], ["Be", 0.9855, 0.7162, 0.0444], ["O", 0.3961, 0.0393, 0.5967], ["Hf", 0.9848, 0.0515, 0.2339], ["O", 0.9116, 0.7733, 0.5488], ["O", 0.9065, 0.3038, 0.7328], ["O", 0.7165, 0.6365, 0.5851], ["O", 0.2073, 0.4217, 0.1602], ["O", 0.5903, 0.3956, 0.4939], ["Be", 0.2209, 0.1797, 0.8244], ["Be", 0.4406, 0.9306, 0.2915], ["Hf", 0.1408, 0.9111, 0.8732], ["Be", 0.1885, 0.6016, 0.9202], ["O", 0.518, 0.7538, 0.4616], ["Be", 0.3921, 0.931, 0.6896], ["O", 0.9195, 0.4639, 0.1669], ["O", 0.2508, 0.9245, 0.7188], ["Hf", 0.9728, 0.137, 0.6851], ["O", 0.5674, 0.5462, 0.872], ["O", 0.1687, 0.9059, 0.0611], ["O", 0.6851, 0.9371, 0.492], ["Hf", 0.5047, 0.4675, 0.3399], ["Be", 0.769, 0.098, 0.0367], ["O", 0.6817, 0.2321, 0.304], ["O", 0.2567, 0.7504, 0.9009], ["Be", 0.718, 0.0231, 0.7855], ["O", 0.0695, 0.9019, 0.3262], ["O", 0.4457, 0.7972, 0.6814]]}, "structure_after_r2scan": {"lattice_angstrom": [[11.058, 0.259, 0.228], [0.259, 10.817, 0.01], [0.228, 0.01, 10.794]], "sites_fractional": [["O", 0.6555, 0.323, 0.7154], ["Hf", 0.9067, 0.798, 0.3646], ["Hf", 0.2082, 0.0102, 0.5554], ["O", 0.4018, 0.3123, 0.3551], ["O", 0.9415, 0.7116, 0.191], ["O", 0.9373, 0.5347, 0.6257], ["O", 0.1215, 0.6364, 0.0548], ["Be", 0.9825, 0.2766, 0.4012], ["O", 0.4618, 0.4601, 0.1492], ["O", 0.5079, 0.3044, 0.9369], ["O", 0.7916, 0.4902, 0.8177], ["O", 0.9056, 0.0593, 0.0707], ["O", 0.7129, 0.4824, 0.0609], ["O", 0.8098, 0.328, 0.505], ["O", 0.5663, 0.873, 0.2461], ["Hf", 0.4335, 0.1871, 0.498], ["Hf", 0.4365, 0.6762, 0.8562], ["O", 0.8186, 0.7485, 0.7706], ["O", 0.9898, 0.0318, 0.8398], ["Hf", 0.8002, 0.3278, 0.1779], ["Be", 0.5532, 0.362, 0.6294], ["Be", 0.5943, 0.7458, 0.3271], ["Hf", 0.3625, 0.3688, 0.0239], ["Hf", 0.6043, 0.8986, 0.043], ["Be", 0.6863, 0.2813, 0.4434], ["O", 0.6222, 0.1582, 0.5036], ["Be", 0.9039, 0.9772, 0.9484], ["Be", 0.7794, 0.2767, 0.6522], ["Be", 0.0808, 0.5166, 0.5751], ["O", 0.7429, 0.7152, 0.3442], ["O", 0.3408, 0.2145, 0.1289], ["O", 0.1558, 0.1219, 0.2283], ["O", 0.6678, 0.0483, 0.1306], ["O", 0.1641, 0.6337, 0.5794], ["O", 0.1892, 0.6919, 0.2764], ["Be", 0.1959, 0.8324, 0.3374], ["O", 0.2222, 0.0736, 0.9199], ["O", 0.8371, 0.9675, 0.3062], ["O", 0.2563, 0.8486, 0.4693], ["Hf", 0.2798, 0.4328, 0.735], ["O", 0.3228, 0.5241, 0.92], ["Be", 0.9997, 0.8416, 0.6309], ["O", 0.7521, 0.9993, 0.9172], ["O", 0.2595, 0.305, 0.8687], ["Be", 0.9327, 0.7487, 0.8569], ["O", 0.3852, 0.5807, 0.6923], ["O", 0.0459, 0.7784, 0.7526], ["O", 0.2471, 0.1813, 0.4686], ["Hf", 0.6192, 0.8092, 0.6005], ["Be", 0.4972, 0.5959, 0.1338], ["Be", 0.146, 0.2571, 0.5676], ["Be", 0.6796, 0.0471, 0.5861], ["O", 0.1366, 0.5545, 0.804], ["O", 0.7319, 0.4665, 0.3058], ["O", 0.0809, 0.3751, 0.3556], ["Hf", 0.2584, 0.753, 0.1121], ["O", 0.9239, 0.2197, 0.2801], ["Be", 0.896, 0.4445, 0.7355], ["Hf", 0.7262, 0.6482, 0.9009], ["O", 0.4289, 0.6945, 0.0592], ["O", 0.3824, 0.5585, 0.4199], ["Hf", 0.3475, 0.6886, 0.5378], ["Hf", 0.0728, 0.5375, 0.2347], ["O", 0.1585, 0.3957, 0.6037], ["O", 0.5843, 0.7848, 0.879], ["Hf", 0.2865, 0.0457, 0.0918], ["Be", 0.8533, 0.6784, 0.6444], ["O", 0.3123, 0.8938, 0.2386], ["O", 0.159, 0.1671, 0.6957], ["O", 0.5669, 0.6267, 0.2484], ["O", 0.0261, 0.2011, 0.514], ["O", 0.0357, 0.97, 0.595], ["Hf", 0.2354, 0.2782, 0.286], ["O", 0.436, 0.9598, 0.0283], ["Be", 0.1195, 0.6602, 0.7144], ["O", 0.7879, 0.1073, 0.6692], ["Hf", 0.6654, 0.3727, 0.9018], ["O", 0.7069, 0.7423, 0.0718], ["O", 0.9716, 0.8432, 0.9634], ["Hf", 0.8014, 0.5167, 0.4723], ["O", 0.419, 0.3198, 0.6382], ["O", 0.6242, 0.9709, 0.7031], ["O", 0.9015, 0.6417, 0.9618], ["Hf", 0.6532, 0.0427, 0.3199], ["O", 0.7589, 0.2472, 0.0159], ["Hf", 0.7829, 0.6102, 0.18], ["O", 0.4644, 0.0557, 0.3503], ["O", 0.9468, 0.586, 0.3866], ["Be", 0.9844, 0.7143, 0.0471], ["O", 0.3914, 0.0372, 0.601], ["Hf", 0.9876, 0.0478, 0.2273], ["O", 0.9133, 0.7765, 0.5504], ["O", 0.9005, 0.3023, 0.7273], ["O", 0.7212, 0.6434, 0.5914], ["O", 0.2154, 0.4234, 0.1666], ["O", 0.5936, 0.4006, 0.4923], ["Be", 0.2161, 0.1807, 0.8267], ["Be", 0.4373, 0.9296, 0.2908], ["Hf", 0.1356, 0.9102, 0.8785], ["Be", 0.1929, 0.6025, 0.924], ["O", 0.5163, 0.7571, 0.4613], ["Be", 0.3813, 0.9294, 0.6927], ["O", 0.9264, 0.4625, 0.1635], ["O", 0.2435, 0.9221, 0.7193], ["Hf", 0.9698, 0.1324, 0.6862], ["O", 0.5701, 0.5462, 0.8765], ["O", 0.1587, 0.91, 0.0704], ["O", 0.6855, 0.935, 0.4838], ["Hf", 0.5111, 0.4612, 0.334], ["Be", 0.7643, 0.1006, 0.0348], ["O", 0.6806, 0.2382, 0.2984], ["O", 0.2553, 0.7503, 0.9052], ["Be", 0.7212, 0.0229, 0.7801], ["O", 0.062, 0.8986, 0.3295], ["O", 0.4452, 0.7991, 0.6866]]}, "run_times": ["r²SCAN and HSE06 on the channel's crystal in our DFT code (8 atoms): 8 s on 16 vCPUs (Intel Xeon).", "melt, quench and vibrations of the glass with PET-MAD, 6 runs (115 atoms): 3,082 to 3,896 s each on 4 vCPUs (AMD EPYC).", "r²SCAN relaxation of the glass in our DFT code, 6 runs (115 atoms): 161 to 520 s each on 16 vCPUs (AMD EPYC, Intel Xeon).", "levels of the glass in our DFT code, once with HSE06 and twice with dielectric-dependent PBE0, 6 runs (115 atoms): 367 to 739 s each on 16 vCPUs (AMD EPYC, Intel Xeon).", "melt and quench of the insulator on the channel with PET-MAD, 10 runs (290 atoms): 1,060 to 2,230 s each on 16 vCPUs (AMD EPYC, Intel Xeon).", "r²SCAN relaxation of the stack in our DFT code, 10 runs (386 atoms): 201 to 643 s each on 16 vCPUs (AMD EPYC, Intel Xeon)."]}